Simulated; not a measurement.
{"formula": "NaMnTiS4", "space_group": "P2/m", "property": "relaxed structure and formation energy", "method": {"name": "r²SCAN", "program": "dft", "known_error": "On magnetic metals in our tests, it missed measured formation enthalpies by 0.08 eV per atom and volumes by 2% on average. Its competing phases and elements may have used any of our builds. Put on one zero, their energies agreed within 0.13 meV per atom in nine of ten, but about one magnetic run in fifty ended in another state."}, "notes": ["A learned potential took the relaxation's first steps, and DFT finished it. No distortion of lower symmetry was looked for, except any that an order of spins or orbitals brings, so the crystal may be unstable against one.", "The hull is built from a list of measured and predicted phases of these elements, in the same method. Most of those were relaxed by a learned potential and then loosely by DFT, which in a few left the potential's cell as it was.", "In our tests the cohesive energies of 22 transition metals missed by 0.4 eV per atom on average, and a compound carries its elements' errors in proportion.", "The states at the Fermi level are averaged over about 0.1 eV.", "A label such as S1 counts that element's sites, in the structure's order.", "The formation energy is relative to bcc Na, antiferromagnetic δ-Mn (lower in r²SCAN than its usual form), ω-Ti (lower in r²SCAN than its usual form) and orthorhombic S₈.", "Our list of phases has no other structure of this formula, so none was compared.", "Without a U, r²SCAN can turn an insulating sulfide or selenide with moments into a metal, as r²SCAN did GaV₄S₈ in our tests, though most such metals had no gap in HSE06 either.", "r²SCAN can give a metal moments that are too large, or that the real one lacks, and can choose the wrong order."], "caution": "Some of these results are doubtful; see the notes after them.", "structure": {"cell": {"a": 5.994, "b": 3.525, "c": 6.887, "beta": 89.99}, "sites": [["Na", "1a", 0, 0, 0], ["Mn", "1h", 0.5, 0.5, 0.5], ["Ti", "1c", 0, 0, 0.5], ["S", "2m", 0.331, 0, 0.695], ["S", "2n", 0.1664, 0.5, 0.298]], "relaxed_in": "r²SCAN", "before_relaxation": {"source": "a calculated one, made by putting other elements into a structure from the Materials Project or the Crystallography Open Database and relaxing it with the learned potential PET-OMat", "space_group": "P2/m", "cell": {"a": 5.773, "b": 3.462, "c": 6.98, "beta": 90.26}, "sites": [["Na", "1a", 0, 0, 0], ["Mn", "1h", 0.5, 0.5, 0.5], ["Ti", "1c", 0, 0, 0.5], ["S", "2m", 0.3496, 0, 0.6928], ["S", "2n", 0.1721, 0.5, 0.2972]]}}, "values": {"formation_energy_eV_per_atom": -1.282, "energy_above_hull_meV_per_atom": 19, "cohesive_energy_eV_per_atom": 4.25, "band_gap_eV": 0.0, "states_at_fermi_level_per_eV_per_atom": 0.18, "unenhanced_sommerfeld_coefficient_mJ_per_K2_per_mol_of_atoms": 0.43, "density_g_per_cm3": 2.9, "volume_Å3_per_atom": 20.79, "magnetic_order": "ferromagnetic", "kind_of_order_is_decided_in_this_method": false, "net_moment_μB_per_formula_unit": 4.0, "dimensions_of_bonding": 3, "is_polar": false, "nearest_neighbours_Å": {"Ti–S": 2.4, "Mn–S": 2.44, "Na–S": 2.88}, "neighbours": {"Na": "6 S (4 at 2.88 and 2 at 2.89 Å)", "Mn": "6 S at 2.44 Å [MnS₆ octahedron]", "Ti": "6 S (2 at 2.40 and 4 at 2.46 Å) [TiS₆ octahedron]", "S1": "1 Ti at 2.40 Å, 2 Mn at 2.44 Å and 1 Na at 2.89 Å", "S2": "1 Mn at 2.44 Å, 2 Ti at 2.46 Å and 2 Na at 2.88 Å"}, "shortest_distances_of_other_pairs_Å": {"Na–Ti": 3.44, "Mn–Ti": 3.48, "Na–Na": 3.52, "Mn–Mn": 3.52, "Ti–Ti": 3.52}, "lowest_mixture_of_other_formulas": [{"formula": "NaTi3S6", "space_group": "R-3", "share_of_atoms": 0.476, "formation_energy_eV_per_atom": -1.58, "structure_is_by_analogy": true}, {"formula": "NaMnS2", "space_group": "Pmn2_1", "share_of_atoms": 0.381, "formation_energy_eV_per_atom": -1.146, "structure_is_by_analogy": true}, {"formula": "MnS2", "space_group": "P-3m1", "share_of_atoms": 0.143, "formation_energy_eV_per_atom": -0.782, "structure_is_by_analogy": true}], "energy_above_that_mixture_meV_per_atom": 19}, "notes_on_the_results": {"notes": ["Through its 6 S, Na shares faces with 2 Ti, edges with 2 Na, and corners with 8 Mn and 4 Ti. Through its 6 S, Mn shares edges with 2 Mn and 4 Ti, and corners with 8 Na. Through its 6 S, Ti shares faces with 2 Na, edges with 4 Mn and 2 Ti, and corners with 4 Na.", "The magnetic order is undecided, since the lowest states are too close to rank with confidence.", "It has no gap, as the valence and conduction bands overlap, by at least 0.30 eV."]}, "run_times": {"relaxation_and_ground_state": ["r²SCAN single point, 7 runs (7 atoms, spin-polarised): from 8 s (72 k-points) to 31 s (224 k-points, light settings) on 4 vCPUs (Intel Xeon), summing to 2.1 min.", "r²SCAN single point, 12 runs (spin-polarised): from 3 s (14 atoms, 112 k-points, light settings) to 21 s (28 atoms, 60 k-points, light settings) on 16 vCPUs, summing to 2.1 min.", "r²SCAN relaxation (7 atoms, 280 k-points, spin-polarised, 6 steps): 25 s on 16 vCPUs (Intel Xeon).", "r²SCAN single point with band energies, 4 runs (7 atoms, 588 k-points, spin-polarised): from 6 s (bands at 52 k-points) to 18 s (bands at 78 k-points) on 16 vCPUs, summing to 57 s.", "Together these used 64 vCPU-minutes."]}}